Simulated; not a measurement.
{"formula": "TlFeC3O4N", "space_group": "P2_13", "property": "orbital make-up of the electronic states", "method": {"name": "r²SCAN, with Löwdin's projections of the states", "program": "our DFT code", "known_error": "In our tests on 61 crystals, our DFT code and VASP agreed within 0.05 eV on a centre and 1 point on a share nine times in ten, but another choice of orbitals often changes a share by 10 to 60% of itself, and typically moves a centre by 0.1 eV, or by 0.3 for an early metal's d and 0.7 for a metal's p."}, "notes": ["Our DFT code projects the states on free atoms' orbitals, made orthogonal by Löwdin's method, and our own script averages over energy, so counts and shares are approximate.", "A shell's centre is the mean energy of the middle 80% of its filled states, over all its element's atoms, and its marks are the means around their 10% and 90% points. Its count includes its share of the bonds, so a formally empty shell has one too.", "What a shell has below the lowest energy that is counted, as in the 2s bands of N, O and F, is left out, so its count can be short.", "Energies are from the valence-band top, and states are counted down to −12 eV, or −17 for Tl 6s. A shell may have gaps between its marks, so its centre is a mean and needn't be a level. Weight in a distant band can pull a mark far out, and the centre too.", "The shares of the highest filled and the lowest empty state are means over any states that are degenerate with them. Those within 0.3 eV can differ, since a flatter band nearby can outweigh that state.", "The rest of the states lies in shells that aren't named, such as most elements' outer s, or in no orbital, as between the atoms. Most metals' empty p shells aren't projected on, so their neighbours' counts and shares take in part of that weight.", "These states are calculated without spin–orbit coupling, which would split Tl 6p.", "The remaining notes are on the crystal's structure and ground state.", "The gap in r²SCAN is typically 20 to 30% too narrow, by our tests.", "With spin–orbit coupling a gap in r²SCAN is usually too narrow, so it needn't be nearer the real one than the gap without."], "caution": "The crystal's structure or ground state is in some doubt; see the notes after the results.", "structure": {"cell": {"a": 8.855}, "sites": [["Tl", "4a", 0.0615, 0.0615, 0.0615], ["Fe", "4a", 0.557, 0.557, 0.557], ["C", "12b", 0.0613, 0.9115, 0.6396], ["O", "4a", 0.7412, 0.7412, 0.7412], ["O", "12b", 0.0688, 0.8895, 0.7681], ["N", "4a", 0.6642, 0.6642, 0.6642]], "relaxed_in": "r²SCAN", "starting_structure": "a measured one from the Crystallography Open Database"}, "values": {"filled_shells": {"Tl 6s": {"electrons_per_atom": 2.0, "centre_eV": -4.12, "lower_mark_eV": -6.3, "upper_mark_eV": -3.2}, "Tl 6p": {"electrons_per_atom": 0.6, "centre_eV": -3.29, "lower_mark_eV": -8.2, "upper_mark_eV": -0.3}, "Fe 3d": {"electrons_per_atom": 6.7, "centre_eV": -1.99, "lower_mark_eV": -6.4, "upper_mark_eV": -0.3}, "C 2p": {"electrons_per_atom": 2.2, "centre_eV": -5.84, "lower_mark_eV": -7.3, "upper_mark_eV": -2.1}, "O 2p": {"electrons_per_atom": 4.3, "centre_eV": -6.24, "lower_mark_eV": -9.0, "upper_mark_eV": -2.0}, "N 2p": {"electrons_per_atom": 3.0, "centre_eV": -6.21, "lower_mark_eV": -7.7, "upper_mark_eV": -0.5}}, "shares_within_0.3_eV_of_the_valence_band_top_percent": {"Fe 3d": 36, "O 2p": 24, "N 2p": 12, "C 2p": 11, "Tl 6s": 5, "Tl 6p": 4, "the rest": 9}, "shares_within_0.3_eV_of_the_conduction_band_bottom_percent": {"N 2p": 33, "O 2p": 24, "Fe 3d": 20, "C 2p": 11, "Tl 6p": 6, "the rest": 5}, "shares_of_the_highest_filled_state_percent": {"Fe 3d": 35, "O 2p": 24, "N 2p": 13, "C 2p": 10, "Tl 6s": 6, "Tl 6p": 3, "the rest": 10}, "shares_of_the_lowest_empty_state_percent": {"N 2p": 34, "O 2p": 24, "Fe 3d": 17, "C 2p": 12, "Tl 6p": 8, "the rest": 4}}, "ground_state": {"method": "r²SCAN", "program": "our DFT code", "energy_above_hull_meV_per_atom": 450, "magnetic_order": "none"}, "notes_on_the_results": {"notes": ["The remaining notes are on the crystal's structure and ground state.", "The ground state's band edges weren't searched for again with spin–orbit coupling, so its gap with that may be too wide."]}, "run_times": {"this_property": ["Our DFT code, r²SCAN single point with density of states (40 atoms, 3×3×3 k-mesh, 7×7×7 k-mesh for the density of states): 2.0 min on 16 vCPUs (Intel Xeon)."]}}